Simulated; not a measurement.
{"formula": "NaF", "space_group": "Fm-3m", "property": "the optical frequencies, with the atoms that move in each", "method": {"name": "lattice dynamics at Γ, starting from the crystal as relaxed in r²SCAN0", "program": "our DFT code", "run_in": "r²SCAN0", "as_run": ["Our DFT code calculated the vibrations at Γ by perturbation theory in r²SCAN0, for the relaxed crystal."], "in_general": "The harmonic frequencies at the zone centre of the primitive cell are calculated in the ground state's own method and magnetic order, for a metal or an insulator. They leave out the longitudinal shift, anharmonicity and the rest of the zone, so they can't show that a crystal is stable. Against 15 or more crystals' measurements, r²SCAN's and HSE06's highest frequency was typically 2 or 3% off, more if soft. Our DFT code gives the force constants, or VASP the forces on displaced atoms, from which our own scripts take them. The scripts impose the crystal's symmetry and the acoustic sum rule, and find the modes."}, "notes": ["Our DFT code calculated the vibrations at Γ by perturbation theory in r²SCAN0, for the relaxed crystal."], "structure": {"cell": {"a": 4.564}, "sites": [["Na", "4a", 0, 0, 0], ["F", "4b", 0.5, 0.5, 0.5]], "relaxed_in": "r²SCAN0", "starting_structure": "a measured one from the Crystallography Open Database"}, "values": {"lowest_optical_vibration_at_Γ_in_cm⁻¹": 267, "highest_vibration_at_Γ_without_the_longitudinal_shift_in_cm⁻¹": 267}, "notes_on_the_results": {"notes": ["Optical vibrations at Γ in cm⁻¹: 267 (×3). Its kinetic energy is 55% F and 45% Na. In a polar crystal these are the transverse frequencies.", "Each element's frequency in cm⁻¹, if one of its atoms moved in every primitive cell, all in step, with the other atoms held, as a root mean square over sites and directions: Na 180 and F 198. That leaves out the forces between an atom and its own copies, the nearest 3.2 Å away, so an atom that moved alone could be far faster. The root mean square of all the frequencies at Γ, with the three acoustic ones as zero, is 189 cm⁻¹."]}, "run_times": {"this_calculation": ["Our DFT code, r²SCAN0 DFPT Γ-point phonons with their ground state (2 atoms, 7×7×7 k-mesh): 9 s on 16 vCPUs (Intel Xeon)."]}}